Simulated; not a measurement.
{"formula": "RbK2CdBr5", "space_group": "I4/mcm", "property": "spin–orbit splittings at the band edges", "method": {"name": "r²SCAN with spin–orbit coupling", "program": "dft", "known_error": "In our tests on 11 semiconductors with no atom heavier than tellurium, r²SCAN's split-off energies were typically 5% under the measured ones (in Carrier and Wei, arXiv:cond-mat/0403409), while its gaps are usually too narrow, and its spin splittings have had only one test against measurement (Sakano et al., arXiv:1205.3005)."}, "notes": ["The bands, and so the gap, were made self-consistent with spin–orbit coupling, with no atom moved.", "The crystal has an inversion, which with time reversal keeps every level twofold, so no band's spins are split.", "Coordinates of k are in the reciprocal axes of the conventional cell.", "The remaining notes are on the crystal's structure and ground state.", "The gap of a halide in r²SCAN+rVV10 is typically 25 to 35% too narrow, by our tests."], "values": {"r²SCAN_gap_without_the_coupling_eV": 3.36, "r²SCAN_gap_with_the_coupling_eV": 3.31, "valence_top_at": "zone-boundary point k = (0, 0, 1)", "conduction_bottom_at": "Γ", "valence_spin_splitting_meV": 0, "valence_spin_splitting_coefficient_α_eV_Å": 0, "conduction_spin_splitting_meV": 0, "conduction_spin_splitting_coefficient_α_eV_Å": 0}, "structure": {"cell": {"a": 8.773, "c": 15.436}, "sites": [["Rb", "4a", 0, 0, 0.25], ["K", "8h", 0.1528, 0.6528, 0], ["Cd", "4b", 0, 0.5, 0.25], ["Br", "4c", 0, 0, 0], ["Br", "16l", 0.1598, 0.6598, 0.357]], "relaxed_in": "r²SCAN+rVV10", "starting_structure": "a calculated one from the Alexandria database"}, "ground_state": {"method": "r²SCAN+rVV10", "program": "dft", "energy_above_hull_meV_per_atom": 32, "magnetic_order": "none"}, "notes_on_the_results": {"notes": ["Without the coupling, neither edge is a threefold level that lies clear of the other bands, so no split-off energy is given."]}, "run_times": {"this_property": ["r²SCAN single point, 2 runs (18 atoms): 9 s (16 k-points) and 19 s (75 k-points) on 4 vCPUs (Intel Xeon).", "r²SCAN single point with band energies (18 atoms, 16 k-points, bands at 38 k-points): 10 s on 16 vCPUs (Intel Xeon).", "r²SCAN single point with band energies, 2 runs (18 atoms, 16 k-points): 14 s (bands at 6 k-points) and 18 s (bands at 12 k-points) on 4 vCPUs (Intel Xeon).", "r²SCAN+SOC single point with band energies (18 atoms, 16 k-points, with a search for the band edges over many further k-points): 39 s on 16 vCPUs (Intel Xeon).", "Together these used 17 vCPU-minutes."]}}